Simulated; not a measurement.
{"formula": "InCrTe2", "space_group": "R-3m", "property": "electric field gradients and quadrupole couplings", "method": {"name": "r²SCAN+rVV10", "program": "dft", "known_error": "In our tests on 74 crystals, none a known magnet or with a U, 83 quadrupole couplings lay typically 10% from the measured ones, but small ones can be far off, and in four salts with nearly degenerate d orbitals Fe's Mössbauer splittings were mostly 1.6 to 3 times too large."}, "notes": ["The gradients are for atoms at rest. Vzz is the tensor's principal value of largest size. A coupling is the size of eQVzz/h, for the isotope's tabulated quadrupole moment Q (Stone, IAEA, INDC(NDS)-0833, 2021).", "Spin–orbit coupling is left out, which can move the gradients at and beside In and Te. In our tests it moved some heavy elements' by next to nothing, and Bi's in Bi₂Se₃ by over half.", "The gradients are those of the magnetic state, whose order, uneven filling of the orbitals or slight distortion can give a site a gradient or an asymmetry that the structure's symmetry forbids. Where it makes a site's atoms differ, the largest is given. An NQR line leaves out the hyperfine field of that order, which would split it.", "The remaining notes are on the crystal's structure and ground state.", "r²SCAN+rVV10 can give a metal moments that are too large, or that the real one lacks, and can choose the wrong order.", "r²SCAN puts the magnetic metals Cr, Fe and Co too low in energy beside many of their compounds, so this crystal's energy above the hull may be too high."], "caution": "Some of these results are doubtful; see the notes after them.", "structure": {"cell": {"a": 4.179, "c": 21.188}, "sites": [["In", "3a", 0, 0, 0], ["Cr", "3b", 0, 0, 0.5], ["Te", "6c", 0, 0, 0.2364]], "relaxed_in": "r²SCAN+rVV10", "starting_structure": "a calculated one from the Alexandria database"}, "values": {"sites": {"In": {"Vzz_1e21_V_per_m2": -0.91, "asymmetry": 0.0, "Vzz_axis": "along c", "isotope": "115In", "quadrupole_coupling_size_MHz": 17.1, "highest_NQR_line_MHz": 2.84}, "Cr": {"Vzz_1e21_V_per_m2": 0.93, "asymmetry": 0.0, "isotope": "53Cr", "quadrupole_coupling_size_MHz": 3.36, "highest_NQR_line_MHz": 1.68}, "Te": {"Vzz_1e21_V_per_m2": 5.81, "asymmetry": 0.0}}}, "ground_state": {"method": "r²SCAN+rVV10", "program": "dft", "energy_above_hull_meV_per_atom": 52, "magnetic_order": "antiferromagnetic"}, "notes_on_the_results": {"notes": ["By Löwdin's projections, In's p orbital along the axis of Vzz holds 0.48 electrons, and the two across it 0.44 each on average. These counts move charge from anions to cations, so they compare only between sites with like neighbours, and to about 0.03 electron. In our tests an imbalance of under 0.2 electron followed the gradient poorly.", "At Cr and Te, a coarser mesh of k-points may change the gradient by up to a quarter, or by 0.04 × 10²¹ V/m² where it is small.", "The remaining notes are on the crystal's structure and ground state.", "Against the structure on which the magnetic orders were first compared, the lowest one's relaxation strains the crystal by up to 3.4% and shifts atoms by up to 0.05 Å."]}, "run_times": {"this_property": ["r²SCAN+rVV10 single point with electric field gradients, 2 runs (8 atoms, spin-polarised): 23 s (1,024 k-points) and 56 s (2,000 k-points) on 16 vCPUs (Intel Xeon).", "r²SCAN+rVV10 single point (8 atoms, 1,024 k-points, spin-polarised): 35 s on 16 vCPUs (Intel Xeon).", "Together these used 30 vCPU-minutes."]}}